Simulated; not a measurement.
{"formula": "TiTaO4", "space_group": "Cmmm", "property": "infrared spectrum", "method": {"name": "PBEsol+U (U = 4 eV on Ti), from the harmonic vibrations at Γ and the Born charges", "program": "dft", "known_error": "In our tests of r²SCAN on 200 measured infrared and Raman lines of 41 crystals, half of the frequencies were within 1.6% and nine in ten within 7%, soft ones worst, but no intensity was compared with a measurement; none of those tests was on a magnet or was in PBEsol+U."}, "notes": ["By symmetry, the optical modes are 3Ag + 3Bg, seen in Raman spectra alone; and 3Au + 6Bu, seen in infrared spectra alone.", "Only a few kinds of bond are examined in naming a mode's motion, so it may also stretch others.", "The lines are at their harmonic, transverse frequencies. Stability away from Γ wasn't calculated. Intensities are areas, averaged over directions and for a mole of the formula as it's written. A relative one has the largest as 100, and is null where symmetry forbids the line. Brackets give the direction of the field that is absorbed. Only the main shares of the kinetic energy are given.", "The values leave out spin–orbit coupling.", "The remaining notes are on the crystal's structure and ground state.", "r²SCAN+U can choose the wrong magnetic order, or give one to a crystal that really has none.", "A U can give moments to a compound with one d electron that really has none, as it does the metal SrVO₃, and VO₂, whose ions really pair."], "caution": "Some of these results are doubtful; see the notes after them.", "values": {"infrared_active_lines": 9, "strongest_line_cm-1": 242, "its_intensity_km_per_mol": 2398, "total_intensity_km_per_mol": 9035, "highest_polar_longitudinal_frequency_cm-1": 800, "lines": [{"frequency_cm-1": 72, "symmetry": "Bu (⊥ b)", "relative_intensity": 35, "raman_active": false, "kinetic_energy": "Ta 38%, O 33%, Ti 30%"}, {"frequency_cm-1": 128, "symmetry": "Bg", "relative_intensity": null, "raman_active": true, "kinetic_energy": "O 100%"}, {"frequency_cm-1": 242, "symmetry": "Bu (⊥ b)", "relative_intensity": 100, "raman_active": false, "kinetic_energy": "O 74%, Ti 15%"}, {"frequency_cm-1": 259, "symmetry": "Au (∥ b)", "relative_intensity": 0, "raman_active": false, "kinetic_energy": "O 50%, Ta 27%, Ti 23%"}, {"frequency_cm-1": 288, "symmetry": "Bu (⊥ b)", "relative_intensity": 78, "raman_active": false, "kinetic_energy": "O 60%, Ti 40%"}, {"frequency_cm-1": 299, "symmetry": "Au (∥ b)", "relative_intensity": 32, "raman_active": false, "kinetic_energy": "Ti 60%, O 40%", "motion": "stretches Ti–O"}, {"frequency_cm-1": 343, "symmetry": "Bu (⊥ b)", "relative_intensity": 5, "raman_active": false, "kinetic_energy": "Ti 61%, Ta 25%"}, {"frequency_cm-1": 391, "symmetry": "Bg", "relative_intensity": null, "raman_active": true, "kinetic_energy": "O 100%"}, {"frequency_cm-1": 432, "symmetry": "Bu (⊥ b)", "relative_intensity": 4, "raman_active": false, "kinetic_energy": "O 80%, Ti 17%", "motion": "stretches Ti–O"}, {"frequency_cm-1": 436, "symmetry": "Ag", "relative_intensity": null, "raman_active": true, "kinetic_energy": "O 100%", "motion": "stretches Ti–O"}, {"frequency_cm-1": 473, "symmetry": "Au (∥ b)", "relative_intensity": 38, "raman_active": false, "kinetic_energy": "O 89%", "motion": "stretches Ta–O and Ti–O"}, {"frequency_cm-1": 496, "symmetry": "Bu (⊥ b)", "relative_intensity": 84, "raman_active": false, "kinetic_energy": "O 96%", "motion": "stretches Ta–O and Ti–O"}, {"frequency_cm-1": 504, "symmetry": "Bg", "relative_intensity": null, "raman_active": true, "kinetic_energy": "O 100%", "motion": "stretches Ta–O"}, {"frequency_cm-1": 640, "symmetry": "Ag", "relative_intensity": null, "raman_active": true, "kinetic_energy": "O 100%", "motion": "stretches Ta–O and Ti–O"}, {"frequency_cm-1": 793, "symmetry": "Ag", "relative_intensity": null, "raman_active": true, "kinetic_energy": "O 100%", "motion": "stretches Ta–O and Ti–O"}]}, "structure": {"cell": {"a": 6.553, "b": 6.788, "c": 3.091}, "sites": [["Ti", "2a", 0, 0, 0], ["Ta", "2c", 0.5, 0, 0.5], ["O", "4h", 0.1991, 0, 0.5], ["O", "4i", 0, 0.3118, 0]], "relaxed_in": "r²SCAN+U (U = 1.4 eV on Ti)", "starting_structure": "a calculated one from the Alexandria database"}, "ground_state": {"method": "r²SCAN+U", "program": "dft", "energy_above_hull_meV_per_atom": 45, "magnetic_order": "antiferromagnetic"}, "notes_on_the_results": {"notes": ["In r²SCAN+U the gap is under 0.3 eV, so the crystal was relaxed again in PBEsol+U, with a U of 4 eV on Ti. These results are for that crystal, and the structure that is given is the one from which it began. The new cell is 0.5% larger, with the space group C2/m, and its gap on the k-mesh is 1.02 eV. Any axes, sites and symmetries in these results are that group's.", "The second strongest line, at 496 cm⁻¹, is 84% as strong as the strongest, so a small error could make them change places.", "The Born charges, as means over directions and each element's atoms, are 4.20 for Ti, 6.95 for Ta and −2.79 for O. A line's dipole needn't follow from the mean Born charges, since their principal values run from 3.53 to 5.23 for Ti, from 4.40 to 8.74 for Ta and from −4.92 to −1.05 for O.", "In PBEsol+U the crystal relaxed again into space group C2/m. So the given structure's own values may differ.", "The remaining notes are on the crystal's structure and ground state.", "The crystal lies 45 meV per atom above another structure of this formula, one from the Materials Project in space group I4_1md."]}, "run_times": {"this_property": ["PBEsol+U single point, 6 runs (12 atoms, spin-polarised): from 11 s (36 k-points, light settings) to 27 s (4×4×4 k-mesh) on 4 vCPUs (Intel Xeon), summing to 1.7 min.", "PBEsol+U search for the lowest filling of the orbitals, 3 runs (12 atoms, 3×3×3 k-mesh, spin-polarised, light settings): 12 s to 2.4 min each on 4 vCPUs (Intel Xeon), summing to 3.8 min.", "PBEsol+U relaxation, 3 runs (12 atoms, spin-polarised): from 13 s (5×5×5 k-mesh, 11 steps) to 21 s (294 k-points, 2 steps) on 16 vCPUs, summing to 50 s.", "PBEsol+U relaxation (12 atoms, 4×4×4 k-mesh, spin-polarised, 6 steps): 34 s on 4 vCPUs (Intel Xeon).", "PBEsol+U single point with band energies, 2 runs (12 atoms, 294 k-points, spin-polarised): 11 s (bands at 132 k-points) and 11 s (bands at 15 k-points) on 16 vCPUs.", "PBEsol+U DFPT Γ-point phonons, permittivity and Born charges with their ground state (12 atoms, 180 k-points, 6×6×6 k-mesh for the field's response in a reduced basis, 10×10×10 k-mesh for the sum of the electric susceptibility, spin-polarised): 6.2 min on 16 vCPUs (AMD EPYC).", "Together these used 2.4 vCPU-hours."]}}